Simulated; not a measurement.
{"formula": "Na5InS4", "space_group": "P2_1/m", "property": "spin–orbit splittings at the band edges", "method": {"name": "r²SCAN with spin–orbit coupling", "program": "dft", "known_error": "In our tests on 11 semiconductors with no atom heavier than tellurium, r²SCAN's split-off energies were typically 5% under the measured ones (in Carrier and Wei, arXiv:cond-mat/0403409), while its gaps are usually too narrow, and its spin splittings have had only one test against measurement (Sakano et al., arXiv:1205.3005)."}, "notes": ["The bands, and so the gap, were made self-consistent with spin–orbit coupling, with no atom moved.", "The crystal has an inversion, which with time reversal keeps every level twofold, so no band's spins are split.", "The remaining notes are on the crystal's structure and ground state.", "The gap in r²SCAN is typically 20 to 30% too narrow, by our tests."], "structure": {"cell": {"a": 6.77, "b": 8.768, "c": 7.821, "beta": 91.11}, "sites": [["Na", "2a", 0, 0, 0], ["Na", "2e", 0.0261, 0.25, 0.4726], ["Na", "2e", 0.331, 0.25, 0.8393], ["Na", "4f", 0.3436, 0.5202, 0.335], ["In", "2e", 0.6391, 0.25, 0.1765], ["S", "2e", 0.2714, 0.25, 0.1788], ["S", "2e", 0.7596, 0.25, 0.8798], ["S", "4f", 0.233, 0.5187, 0.6716]], "relaxed_in": "r²SCAN", "starting_structure": "a calculated one from the Materials Project"}, "values": {"r²SCAN_gap_without_the_coupling_eV": 2.6, "r²SCAN_gap_with_the_coupling_eV": 2.59, "valence_top_at": "Γ", "conduction_bottom_at": "Γ", "valence_spin_splitting_meV": 0, "valence_spin_splitting_coefficient_α_eV_Å": 0, "conduction_spin_splitting_meV": 0, "conduction_spin_splitting_coefficient_α_eV_Å": 0}, "ground_state": {"method": "r²SCAN", "program": "dft", "energy_above_hull_meV_per_atom": 0, "magnetic_order": "none"}, "notes_on_the_results": {"notes": ["Without the coupling, neither edge is a threefold level that lies clear of the other bands, so no split-off energy is given."]}, "run_times": {"this_property": ["r²SCAN+SOC single point with band energies (20 atoms, 24 k-points, with a search for the band edges over many further k-points): 17 s on 16 vCPUs (AMD EPYC)."]}}